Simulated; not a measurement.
{"film": "amorphous In–Zn oxide (In:Zn = 1:1)", "defect": "one added H", "method": "Plane-wave PAW DFT in VASP 6.6.1, with the potentials In_d, Ga_d_GW, Zn, O and H, at 450 eV, in a periodic amorphous cell of about 72 metal atoms, made self-consistent at the one k-point (¼, ¼, ¼). Each run begins with a rough one in PBEsol, which in a charged cell gives a BRMIX warning, as it starts from neutral atoms. Every run is a single point at a structure that r²SCAN relaxed in our DFT code, in a cell that a learned potential had quenched. A defect's structure is a minimum from a search about one site. It needn't be the lowest there, nor its charge the stable one. The cell has one defect for about 100 O, and a uniform background cancels any charge. Its O are matched to the perfect film's by the least movement, which also names any vacant site, and a distance from the defect is from the nearest of that site and its H. r²SCAN and LAK are meta-GGAs, and HSE06 is a screened hybrid. A hyperfine coupling, as ESR or ENDOR sees it, is between the cell's one unpaired electron and a nucleus, with the atoms at rest, scalar relativity and no spin–orbit coupling. It has an isotropic (Fermi contact) part and a dipolar one, and its principal values include both. The core's polarisation is included for O, and left out for the metals. The nuclear g-factors are 5.586 for ¹H, −0.758 for ¹⁷O, 1.231 for ¹¹⁵In, 1.344 for ⁶⁹Ga and 0.350 for ⁶⁷Zn, from PySCF's table. An atom's spin is that within its own sphere, so the atoms' spins add up to less than one, and H's small sphere holds only about 37% of a neutral H atom's. The spread is the share of the atoms over which the spin lies, by the participation ratio of their spins' sizes. The pattern's standard deviation is that in field of all the ESR lines together, resolved splittings included, from the couplings of all the cell's In, Ga and H, taken as those isotopes, over all directions, at a g of 2 and in a much greater field. It isn't one line's width, and where one nucleus gives most of it, ESR may see separate lines. In, Ga and Zn count as bonded to O within 2.65, 2.35 and 2.5 Å, and to H within 2.45, 2.2 and 2.25, and H to O within 1.3.", "film's_making": "The film is modelled by 7 cubic, periodic and stoichiometric cells of 162 atoms, with no surface and no hydrogen of their own. A learned potential cooled each from a melt, at 10 K/ps from 1,900 to 700 K, at no pressure. 5 more of this film's cells were dropped for beginning to crystallise. r²SCAN relaxed the cells to zero pressure, though a cube keeps a shear stress of about 1 GPa, and aged them: it put a vacancy (neutral, and +2) or a proton at each O, or a hydride beside each metal atom, relaxed, undid that and relaxed again, and kept any form that was over 0.04 eV lower with no O–O or metal–metal bond. A wider search can still find lower ones. A sputtered or ALD film isn't made so, and its structure may differ.", "known_errors": "Such a form is almost never the stable one, and many sites have none. Of about 2,100, 99% lay over the mean of the two neighbouring charges in HSE06, and a neutral H atom by 1.7 to 3.2 eV. In eight small radicals in r²SCAN, each element's largest principal values were on average within 3% of those of PySCF with all electrons. In another, whose spin lies in a p orbital of O, r²SCAN's isotropic part there was 50% too large, and HSE06's 4%. At a Zn with spin in its d shell, the core's term that is left out can exceed the isotropic coupling. In six defects' cells in r²SCAN, four k-points moved the largest isotropic coupling by at most 3%, though in three the gap closed, so a larger cell, which wasn't tried, might not hold the electron so. LAK's and HSE06's values are at r²SCAN's structure, and would differ at their own. No second code has repeated a film.", "lab_check": "Against the largest principal values at ten nuclei, of interstitial Zn in ZnSe, H in CaF₂, muonium in MgO and the radicals ZnH, GaO and InO, HSE06's median miss was 5%, with eight within 30%, which passes our bars of 15% and three quarters. r²SCAN's was 5%, and LAK's 6%. But the only Ga and In among them, in GaO and InO, were 46 and 68% too small in HSE06, 30 and 44% in r²SCAN, and 10 and 12% in LAK. We found no measured coupling of a vacancy, or in a film.", "series": "Hyperfine couplings: added H atoms in amorphous In–Zn oxide (In:Zn = 1:1)", "cell": {"name": "cell 5, site 148", "atoms_with_no_defect": "In36 Zn36 O90", "side_Å": 12.79, "film's_density_g/cm³": 6.32}, "charge": "0", "hydrogen_is": "H on metal", "about_this_form": ["This form is a minimum in r²SCAN, but not in HSE06. Relaxing it in HSE06 in our DFT code led to another structure, with a move of 2.4 Å and a formation energy about 2.3 eV lower, whose highest electron lies in the conduction band. All values here, HSE06's included, are at r²SCAN's structure."], "electrons": "one fewer than O²⁻, OH⁻, H⁻ and H₂ need, as with a neutral H atom or a hole on O", "energy_over_the_mean_of_the_two_neighbouring_charges'_forms_(at_−1,_the_one_that_was_searched_as_H⁻_on_metal)_in_HSE06_in_dft,_which_is_positive_if_this_form_is_never_the_stable_one_eV": 2.51, "spin's_spread": {"r²SCAN": 0.053, "LAK": 0.051, "HSE06": 0.042}, "atom_with_the_most_spin_in_its_sphere": {"r²SCAN": "H 162", "LAK": "H 162", "HSE06": "H 162"}, "nuclei,_which_are_any_H_and_the_atoms_with_the_most_spin_or_contact_density": [{"nucleus": "¹H of atom 162", "neighbours_(and_how_many_O_each_metal_has)": "Zn at 1.70 Å (5 O), In at 2.07 Å (4 O), In at 2.43 Å (5 O); nearest O at 2.40 and 2.41 Å", "spin_in_s,_p_and_d": {"r²SCAN": "0.158 0.000 0.000", "LAK": "0.152 0.000 0.000", "HSE06": "0.192 0.000 0.000"}, "isotropic_coupling_MHz": {"HSE06": 734}, "principal_values_MHz": {"HSE06": [730, 735, 738]}}, {"nucleus": "¹⁷O of atom 128", "neighbours_(and_how_many_O_each_metal_has)": "Zn at 2.00 Å (5 O), In at 2.21 Å (6 O), In at 2.24 Å (6 O), Zn at 2.36 Å (6 O)", "from_the_defect_Å": 2.41, "in_the_perfect_film": "Zn at 1.92 Å (4 O), In at 2.10 Å (5 O), In at 2.11 Å (6 O)", "moved_from_there_Å": 0.95, "spin_in_s,_p_and_d": {"r²SCAN": "0.004 0.137 0.000", "LAK": "0.005 0.146 0.000", "HSE06": "0.005 0.151 0.000"}, "isotropic_coupling_MHz": {"HSE06": -30.2}, "principal_values_MHz": {"HSE06": [-1.6, -2.2, -86.6]}}, {"nucleus": "¹⁷O of atom 99", "neighbours_(and_how_many_O_each_metal_has)": "Zn at 1.98 Å (5 O), Zn at 2.02 Å (4 O), Zn at 2.02 Å (4 O), In at 2.16 Å (5 O)", "from_the_defect_Å": 2.42, "in_the_perfect_film": "Zn at 1.96 Å (4 O), Zn at 2.03 Å (4 O), Zn at 2.03 Å (4 O), In at 2.14 Å (5 O)", "moved_from_there_Å": 0.11, "spin_in_s,_p_and_d": {"r²SCAN": "0.004 0.133 0.000", "LAK": "0.004 0.142 0.000", "HSE06": "0.004 0.135 0.000"}, "isotropic_coupling_MHz": {"HSE06": -25.8}, "principal_values_MHz": {"HSE06": [-0.1, 0.1, -77.4]}}, {"nucleus": "⁶⁷Zn of atom 71", "neighbours": "O at 1.98, 2.00, 2.01, 2.08 and 2.47 Å; H at 1.70 Å; nearest metal Zn at 2.89 Å", "from_the_defect_Å": 1.7, "in_the_perfect_film": "O at 1.92, 1.96, 2.00 and 2.07 Å; nearest metal Zn at 2.81 Å", "moved_from_there_Å": 0.08, "spin_in_s,_p_and_d": {"r²SCAN": "-0.014 -0.009 0.103", "LAK": "-0.015 -0.011 0.111", "HSE06": "-0.016 -0.008 0.094"}, "isotropic_coupling_MHz": {"HSE06": -72.1}, "principal_values_MHz": {"HSE06": [-56.6, -67.2, -92.4]}}, {"nucleus": "⁶⁷Zn of atom 60", "neighbours": "O at 1.92, 1.98, 1.98 and 2.02 Å; nearest metal Zn at 3.06 Å", "from_the_defect_Å": 4.19, "in_the_perfect_film": "O at 1.90, 1.98, 1.99 and 2.03 Å; nearest metal Zn at 2.97 Å", "moved_from_there_Å": 0.06, "spin_in_s,_p_and_d": {"r²SCAN": "-0.002 0.000 0.013", "LAK": "-0.002 0.000 0.014", "HSE06": "-0.002 0.001 0.006"}, "isotropic_coupling_MHz": {"HSE06": -7.8}, "principal_values_MHz": {"HSE06": [-6.0, -7.9, -9.4]}}, {"nucleus": "¹¹⁵In of atom 29", "neighbours": "O at 2.05, 2.07, 2.11 and 2.20 Å; H at 2.07 Å; nearest metal Zn at 3.05 Å", "from_the_defect_Å": 2.07, "in_the_perfect_film": "O at 2.08, 2.10, 2.10, 2.11 and 2.23 Å; nearest metal Zn at 3.10 Å", "moved_from_there_Å": 0.04, "spin_in_s,_p_and_d": {"r²SCAN": "-0.005 0.001 0.010", "LAK": "-0.004 0.001 0.009", "HSE06": "-0.007 0.000 0.011"}, "isotropic_coupling_MHz": {"HSE06": -192}, "principal_values_MHz": {"HSE06": [-170, -201, -204]}}, {"nucleus": "¹¹⁵In of atom 22", "neighbours": "O at 2.07, 2.11, 2.13, 2.16 and 2.39 Å; H at 2.43 Å; nearest metal Zn at 2.99 Å", "from_the_defect_Å": 2.43, "in_the_perfect_film": "O at 2.09, 2.12, 2.13, 2.14 and 2.32 Å; nearest metal Zn at 3.04 Å", "moved_from_there_Å": 0.12, "spin_in_s,_p_and_d": {"r²SCAN": "-0.003 -0.003 0.001", "LAK": "-0.003 -0.003 0.001", "HSE06": "-0.003 -0.003 0.002"}, "isotropic_coupling_MHz": {"HSE06": -86.6}, "principal_values_MHz": {"HSE06": [-84.1, -85.8, -90.0]}}, {"nucleus": "¹¹⁵In of atom 19", "neighbours": "O at 2.14, 2.17, 2.19, 2.21, 2.22 and 2.35 Å; nearest metal Zn at 2.91 Å", "from_the_defect_Å": 4.28, "in_the_perfect_film": "O at 2.17, 2.20, 2.20, 2.23, 2.30 and 2.45 Å; nearest metal In at 3.03 Å", "moved_from_there_Å": 0.14, "spin_in_s,_p_and_d": {"r²SCAN": "-0.002 0.000 0.001", "LAK": "-0.002 0.000 0.001", "HSE06": "-0.002 0.001 0.001"}, "isotropic_coupling_MHz": {"HSE06": -51.3}, "principal_values_MHz": {"HSE06": [-47.5, -53.2, -53.4]}}], "ESR_pattern's_standard_deviation_mT": {"whole": {"r²SCAN": 20.0, "LAK": 18.6, "HSE06": 26.4}, "without_the_nucleus_that_adds_most": {"r²SCAN": 14.6, "LAK": 14.7, "HSE06": 17.6}}, "run_times": ["r²SCAN single point with spin, and hyperfine couplings, in VASP (163 atoms): 2,198 s on 16 vCPUs (Intel Xeon).", "LAK single point with spin, and hyperfine couplings, in VASP (163 atoms): 1,401 s on 16 vCPUs (Intel Xeon).", "HSE06 single point with spin, and hyperfine couplings, in VASP (163 atoms): 2,936 s on 32 vCPUs (AMD EPYC)."]}